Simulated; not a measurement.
{"formula": "RbNaTeO4", "space_group": "P6_3", "property": "band gap", "method": {"name": "HSE06, without phonons or spin–orbit coupling, but for the values that name the coupling", "program": "dft", "known_error": "In our tests on crystals other than halides to which it gave 4 to 6 eV, HSE06 missed 14 measured band gaps by 0.4 eV on average, nearly always too narrow, and 28 edges of absorption by as much, either way."}, "notes": ["HSE06's band edges were sought on its k-mesh, at points where the ground state's bands lie at or near their edges, and where its own levels pointed to a narrower gap. So a place that symmetry doesn't fix is usually taken from those bands, and is only rough.", "The change that spin–orbit coupling makes to the gap is from HSE06 made self-consistent with it.", "Coordinates of k are in the reciprocal axes of the conventional cell."], "values": {"band_gap_eV": 4.64, "gap_type": "indirect", "valence_top_at": "near k = (0, 0, 0.43)", "conduction_bottom_at": "Γ", "least_direct_gap_eV": 4.72, "least_direct_gap_at": "near k = (0, 0, 0.07)", "band_gap_with_spin_orbit_eV": 4.64, "least_direct_gap_with_spin_orbit_eV": 4.71}, "structure": {"cell": {"a": 5.887, "c": 9.892}, "sites": [["Rb", "2a", 0, 0, 0], ["Na", "2b", "1/3", "2/3", 0.1866], ["Te", "2b", "1/3", "2/3", 0.7837], ["O", "2b", "1/3", "2/3", 0.9669], ["O", "6c", 0.0569, 0.3576, 0.7267]], "relaxed_in": "r²SCAN", "starting_structure": "a calculated one from the Open Quantum Materials Database"}, "ground_state": {"method": "r²SCAN", "program": "dft", "energy_above_hull_meV_per_atom": 74, "band_gap_eV": 3.45, "band_gap_with_spin_orbit_eV": 3.45, "magnetic_order": "none"}, "notes_on_the_results": {"notes": ["At their nearest, the two edges' k-points lie 0.28 Å⁻¹ apart."]}, "run_times": {"this_property": ["HSE06 single point with band energies, 2 runs (14 atoms): 19 s (18 k-points, bands at 2 k-points) and 38 s (32 k-points, bands at 5 k-points) on 16 vCPUs (Intel Xeon).", "HSE06+SOC single point with band energies (14 atoms, 18 k-points, bands at 2 k-points): 3.6 min on 16 vCPUs (Intel Xeon).", "Together these used 72 vCPU-minutes."]}}